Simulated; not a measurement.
{"formula": "LaMg14Al", "space_group": "Amm2", "property": "plasma frequency and Fermi velocity", "method": {"name": "r²SCAN", "program": "The DFT code and BoltzTraP2 26.3.1", "known_error": "In our tests on 28 metals, its plasma frequencies missed the measured ones by 13% in the median and were mostly too high, most of all in the magnets Fe and FeSn, at 1.7 and 2.6 times the measured."}, "notes": ["BoltzTraP2 interpolated the bands from 1745 irreducible k-points. The sums over the Fermi surface are at 300 K, without spin–orbit coupling. The plasma frequency is Drude's, unscreened. All electrons are taken to have one mean free path λ, which isn't calculated. Correlations that make electrons heavier are left out."], "caution": "The crystal's structure or ground state is in some doubt; see the notes after the results.", "values": {"plasma_frequency_eV": 4.09, "rms_fermi_velocity_1e5_m_per_s": 6.15, "resistivity_times_mean_free_path_1e-16_ohm_m2": 19.6, "lowest_plasma_frequency_eV": 3.06, "highest_plasma_frequency_eV": 4.54, "resistivity_times_mean_free_path_along_best_axis_1e-16_ohm_m2": 16.3, "resistivity_times_mean_free_path_along_worst_axis_1e-16_ohm_m2": 30.3}, "structure": {"cell": {"a": 10.283, "b": 6.374, "c": 11.501}, "sites": [["La", "2a", 0, 0, 0], ["Mg", "2b", 0.5, 0, 0.0117], ["Mg", "2b", 0.5, 0, 0.5098], ["Mg", "4c", 0.2308, 0, 0.3553], ["Mg", "4c", 0.2618, 0, 0.8437], ["Mg", "4d", 0, 0.2434, 0.7492], ["Mg", "4e", 0.5, 0.243, 0.2624], ["Mg", "8f", 0.2556, 0.249, 0.5999], ["Al", "2a", 0, 0, 0.5257]], "relaxed_in": "r²SCAN", "starting_structure": "a calculated one from the Alexandria database"}, "ground_state": {"method": "r²SCAN", "program": "dft", "energy_above_hull_meV_per_atom": 81, "magnetic_order": "none"}, "notes_on_the_results": {"notes": ["The plasma frequency is 4.54 eV along c, 4.50 along b and 3.06 along a, with a root mean square of 4.09. On their own k-mesh, these sums have 0.40 states per eV and atom at the Fermi level.", "The resistivity times λ is 16.3 × 10⁻¹⁶ Ω m² along b, 16.9 along c and 30.3 along a, with a harmonic mean of 19.6.", "The remaining notes are on the crystal's structure and ground state.", "Learned potentials relaxed some other structures of this formula and put them higher, and DFT didn't calculate them, so one may still be lower."]}, "run_times": {"this_property": ["r²SCAN single point with band energies, 9 runs (16 atoms, 120 k-points): from 13 s (bands at 52 k-points) to 3.4 min (bands at 1,745 k-points) on 16 vCPUs, summing to 8.9 min.", "BoltzTraP2, band interpolation and Boltzmann transport, 5 runs (16 atoms, 9 bands): from 4 s (52 irreducible k-points) to 24 s (1,745 irreducible k-points) on 4 vCPUs (AMD EPYC), summing to 49 s.", "Together these used 2.4 vCPU-hours."]}}